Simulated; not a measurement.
{"formula": "Na5Nd4Si4O16F", "space_group": "I-4", "property": "point defect", "of": {"defect": "Mg on Na's site", "site": ["Na", "8g", 0.0887, 0.3944, 0.4849]}, "method": {"name": "r²SCAN supercell at one k-point, searched from several starting structures in PBEsol, corrected for its size, and set against HSE06's band edges", "program": "VASP 6.6.1, with our DFT code for the band edges and the permittivity, and pydefect 0.10.1 for the correction"}, "notes": ["Charges from +1 to −1 were calculated, in a supercell of 90 atoms whose images lie 11.8 Å apart. There, at one mean-value k-point, away from Γ, VASP relaxed twelve defect structures with PBEsol, and then, with r²SCAN, the best at each charge that the defect held. A relaxation stops, often at its first step in the second functional, once it is predicted to gain under 4 meV more in the first or 8 meV in the second, and that gain is counted. One that runs out of steps may have up to 50 meV left. The size correction (after Kumagai and Oba) uses a static permittivity of 10.3 to 16.3 by axis. Of two sites it is on the one that is lowest at a charge of +1, by 0.21 eV in PBEsol. Its other charges were started only there, and on another site its levels may differ.", "Aligned by the mean electrostatic potential, HSE06's valence-band top lies 0.79 eV below r²SCAN's, and its conduction-band bottom 0.16 eV above r²SCAN's, whose gap is 5.38 eV with the supercell's settings. The 4f electrons of Nd are held in the core, so any band edge, level or trapping that they would bring is left out. Unless it is said below, a deep level stays put while those edges move, so its depth changes by that edge's shift.", "The remaining notes are on the crystal's structure and ground state.", "Nd is calculated as trivalent, with its 4f electrons held in the core, so their moment and levels are left out. Its PAW file is pslibrary's, regenerated with an added f projector that was set by agreement with VASP.", "The gap in r²SCAN is usually too narrow, but the 4f levels that are left out, above all Pr's and Tb's, can really lie inside a wide gap, and make the real one narrower still."], "caution": "Some of these results are doubtful; see the notes after them.", "structure": {"cell": {"a": 11.922, "c": 5.483}, "sites": [["Na", "2a", 0, 0, 0], ["Na", "8g", 0.0887, 0.3944, 0.4849], ["Nd", "8g", 0.1171, 0.8159, 0.4788], ["Si", "8g", 0.1016, 0.2476, 0.9905], ["O", "8g", 0.0362, 0.2155, 0.7396], ["O", "8g", 0.0464, 0.184, 0.2231], ["O", "8g", 0.106, 0.3835, 0.0293], ["O", "8g", 0.2021, 0.7697, 0.0532], ["F", "2b", 0, 0, 0.5]], "relaxed_in": "r²SCAN", "starting_structure": "a calculated one from the Materials Project"}, "values": {"host_band_gap_eV": 6.32, "stable_charges": [1, 0], "further_charges_may_be_stable": true, "transition_levels": [{"charges": "+1/0", "above_valence_band_eV": null, "below_conduction_band_eV": null}], "formation_energy_with_fermi_level_at_valence_band_top_eV": {"+1": -3.07, "0": null, "-1": 8.93}, "formation_energy_with_fermi_level_in_mid_gap_eV": 0.09, "growth_for_these_energies": {"favours_the_defect": "most", "chemical_potentials_from_elements_at_0_K_eV": {"Mg": -1.11, "Na": -0.51}, "in_equilibrium_with": ["elemental Si", "solid NaF from the Materials Project", "solid MgO from the Materials Project", "solid Mg₂SiO₄ from the Materials Project", "solid NaNd₉Si₆O₂₆ from the Materials Project"]}, "unpaired_electrons": {"+1": 0, "0": 1}}, "ground_state": {"method": "r²SCAN", "program": "our DFT code", "energy_above_hull_meV_per_atom": 0, "magnetic_order_without_4f_moments": "none"}, "notes_on_the_results": {"notes": ["It isn't known whether the defect can turn negative.", "At a charge of +1, it has 6 O at 2.06 to 2.94 Å, where Na had 6 O at 2.45 to 2.93 Å. At a charge of 0 the defect has the localised electron. 31% of its orbital is on one Mg, with 30% in all on three O nearby. The Mg's 5 bonds to O, of 2.06 to 2.43 Å, change by between −0.11 and +0.90 Å. The Mg moves 0.50 Å relative to those neighbours.", "At a charge of −1 it or the atoms near it can rearrange, but the best such structure that was found misses being stable by 0.35 eV where it comes nearest: it has 3 O at 2.10 to 2.94 Å, where Na had 6 O at 2.45 to 2.93 Å (of which 3 O are now 2.92 to 3.13 Å away), and lies 0.5 Å off the site.", "The following capture's numbers are only for information, and aren't settled, since the energy of one of its two charges isn't. At a charge of 0 the defect can capture a hole from the valence-band top, which frees 5.33 eV. The atoms then move, by 5.6 amu^½ Å in mass-weighted distance, and give 1.57 eV to phonons, so the emission peaks at 3.76 eV. Of that relaxation, 0.49 eV is the correction for the cell's size, mostly for the ions' polarisation beyond it. The motion and its forces are only those within the cell. By the forces that set off that motion, the phonons' mean energy is 49 meV, and so the Huang–Rhys factor is 32. That makes the band 0.66 eV wide at half its height in the cold, and 0.76 eV at 300 K. The two states' parabolas cross 2.2 eV up, which is the classical barrier to capture without light. Any error in HSE06's gap passes into these energies.", "At a charge of 0 the electron is loosely trapped. In our tests such ones came out up to 1.1 eV deeper than in HSE06, so that charge's energy and levels aren't settled.", "These numbers aren't settled, and are only for information. With the Fermi level at the valence-band top, the formation energy came out at 2.26 eV at a charge of 0. A localised carrier's energy is from an orbital of the distorted cell without it, and moves with its band edge from r²SCAN to HSE06. Counted from the valence-band top, the runs put the level (+1/0) at 5.33 eV.", "F₂ and O₂ are taken as no richer than at 1000 K and 1 bar, and all else is at 0 K. With the Fermi level less than 3.07 eV above the valence-band top its energy is below zero, so it would form until it had pushed the Fermi level back.", "Only the nearest neighbours are listed, so longer bonds may be left out. HSE06 often makes so wide a gap too narrow, by a few tenths of an eV or, in the widest, by over 2 eV, so levels may lie further from one edge or both than is given, and one just inside the true gap may be missed. The edges' error also passes into the formation energies of charged states, and of those with a shallow or localised carrier."], "on_the_method": {"known_error": "Twenty donors' levels were 0.15 eV from measured ones on average, but the seven deeper than 0.1 eV were 0.4 off and the worst 1.4; formation energies were 0.5 eV off for Schottky and Frenkel pairs, nearly all in halides, and a like calculation of neutral oxygen vacancies was 0.8 eV off."}}, "run_times": {"this_property": ["Our DFT code, r²SCAN single point (30 atoms, 24 k-points): 17 s on 4 vCPUs (AMD EPYC).", "Our DFT code, HSE06 single point with band energies (30 atoms, 24 k-points, bands at 1 k-point): 2.0 min on 16 vCPUs (AMD EPYC).", "Our DFT code, r²SCAN single point with band energies (30 atoms, 81 k-points, bands at 4 k-points): 13 s on 16 vCPUs (AMD EPYC).", "Our DFT code, r²SCAN DFPT Γ-point phonons, permittivity and Born charges with their ground state (30 atoms, 24 k-points): 16 min on 16 vCPUs (AMD EPYC).", "pydefect, finite-size charge corrections, 16 runs: 2 to 4 s each on 4 vCPUs, summing to 40 s.", "Its runs, timed or not, include those on the perfect crystal, and any on an element, but not those behind its hull of competing phases."]}}